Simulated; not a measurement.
{"material": "A free film of tetragonal (P4₂/nmc) Hf0.5Zr0.5O2 with (101) faces, 6 layers of cations thick, at its crystal's own lattice, bare, doped with 1 × (2 Gd for Hf and 1 O vacancy) in the cell", "series": ["A free film of a compound in the phase tetragonal (P4₂/nmc) with (101) faces, 6 layers of cations thick, at its crystal's own lattice, bare, doped with 1 × (2 Gd for the host's cation and 1 O vacancy) in the cell. What changes is the compound.", "A free film of Hf0.5Zr0.5O2, 6 layers of cations thick, with 4 in each, at its crystal's own lattice, doped with 1 × (2 Gd for Hf and 1 O vacancy) in the cell. What changes is the phase and its face.", "A free film of tetragonal (P4₂/nmc) Hf0.5Zr0.5O2 with (101) faces, 6 layers of cations thick, at its crystal's own lattice, bare, doped with 1 × (a dopant's neutral group) in the cell. What changes is the dopant.", "A free film of tetragonal (P4₂/nmc) Hf0.5Zr0.5O2 with (101) faces, 6 layers of cations thick, at its crystal's own lattice, with both faces ended alike, doped with 1 × (2 Gd for Hf and 1 O vacancy) in the cell. What changes is the ending."], "method": "Plane-wave PAW DFT in VASP 6.6.1, with static nuclei and a 600 eV cutoff, on a neutral periodic film of Zr12Hf10Gd2O47 with 14 Å of vacuum and a dipole correction. It was cut from the crystal's r²SCAN+rVV10 structure (indexed on a cell of 3.580, 3.580 and 5.181 Å at 90.0°, 90.0° and 90.0°), with a face of 7.159 × 7.243 Å at 60.4°. Hf and Zr fill alternate planes, which cross the film. The 4f shell of Gd is held in the core. Energies are on a 1×2 k-mesh that is shifted off Γ. Levels are on a 2×2 one with Γ, which can miss a band's edge, and so are HSE06's energies, as differences from r²SCAN+rVV10's. One-shot HSE06 is HSE06's energy and levels on r²SCAN+rVV10's orbitals, without self-consistency. There is no vibrational energy, substrate or electrode. The cell has 24 cation sites, 4 in each layer, so the dopants aren't dilute. At each depth the learned potential PET-MAD, with an electrostatic term of ours, searched their sites and surroundings, from the undoped film's r²SCAN+rVV10 structure. The dopants stay in the named layers of cations, or for an anion beside them, and anything that only balances their charge may lie about a layer further. The middle is only 2 layers under a face's, so it isn't the bulk. It is both central layers, which dopants may share, so the sign of the vacuum's step there can depend on which the search took. A dopant may also take a Zr's place, and that Zr then takes a nearby Hf's in its layer. r²SCAN+rVV10 relaxed the lowest few, with every atom free and steps from PET-MAD, and the other functionals' values are single points on the lowest that keeps the phase, or failing that the lowest. For the solution energy the undoped film takes up 2 cations of bixbyite Gd2O3 and gives off 2 cations of monoclinic HfO2. By our own mark, a doped film keeps its phase if the bonds of the half of its cations that lie furthest from the dopants are, as vectors, within 0.16 Å of the undoped film's on average.", "known_errors": ["r²SCAN+rVV10's segregation energies, against 4 estimated from annealed surfaces (Y in ZrO2 and Al2O3, Ca in MgO and Mg in Al2O3): 143% off on average (our mark is 50%), and 3 are too large in size; 4 of 4 have the right sign. This missed our marks. Their trends across dopants, and the solution energies, are unchecked.", "The crystals' ionisation energies in HSE06, one-shot or self-consistent, against 9 from photoemission on oxides and GaN: 7% off on average (our mark is 10%), and 3 are too large in size; the changes between them are 71% off (mark 50%), and 24 of 27 go the right way. This missed our marks.", "A search with twice the effort, from another seed, found a lower form, by over 0.05 eV a cell, in 3 of 35 of the dopants' depths that keep their phase. The largest gain was 1.05 eV a cell, or 70% of their mean solution energy.", "In PBEsol, Quantum ESPRESSO's energies for each area differ from VASP's by 1.1% on average, in 82 of our bare films.", "On average over the 306 of our bare Hf0.5Zr0.5O2 films that had both, one-shot HSE06 differs from self-consistent HSE06 by 0.2% in the energy for each area, +0.05 eV (+0.6%) in the ionisation energy and +0.13 eV (+2.4%) in the gap.", "A dopant's own empty level may be further off. One-shot gaps are wider than self-consistent ones by 10% in TiO2, 32% in CeO2, and within 5% of them in our other compounds that had both.", "A doped film often has several nearly tied forms, and which is lowest can change the vacuum's step by 1 eV, or as much as its whole size."], "doubts": ["Some of these results are doubtful; see the notes after them."], "thickness_at_the_crystal's_density_nm": 1.77, "segregation_energy_eV_per_Gd": {"about": "The film's energy with the dopants there, over that with them in its middle.", "in the top layer": {"r²SCAN+rVV10": -0.73, "r²SCAN": -0.704, "PBEsol": -0.624, "LDA": -0.652, "one-shot HSE06": -0.698, "methods_agree_on_the_sign": "yes"}, "in the second layer": {"r²SCAN+rVV10": -0.511, "r²SCAN": -0.511, "PBEsol": -0.482, "LDA": -0.493, "one-shot HSE06": -0.519, "methods_agree_on_the_sign": "yes"}}, "about_the_edges": "Against the vacuum beside each face. The film's own edges are its last filled and first empty levels, wherever in the film they lie.", "the_undoped_film's_own_edges_eV": {"r²SCAN+rVV10": {"top": {"ionisation_energy": 7.13, "electron_affinity": 2.75}, "bottom": {"ionisation_energy": 7.14, "electron_affinity": 2.77}, "gap": 4.37}, "one-shot HSE06": {"top": {"ionisation_energy": 7.87, "electron_affinity": 2.24}, "bottom": {"ionisation_energy": 7.89, "electron_affinity": 2.26}, "gap": 5.63}}, "about_the_sites": "Coordinations are Hoppe's effective ones, with their weighted bond lengths, and charges are Bader's. A vacancy's place is the undoped film's O site that is left over when the others are paired with the doped film's anions. Those often move so that two or more sites share the vacancy, and another of them, a few Å away, could then as well have been given.", "with_the_dopants": {"in the top layer": {"search": "PET-MAD relaxed 804 starts, of which 237 left the phase, and r²SCAN+rVV10 relaxed 4. Of PET-MAD's starts, 8 came from the forms that like dopants or hosts take. The others ended -0.30 (out of the phase), -0.29 (out of the phase) and +0.00 eV from this one.", "r²SCAN+rVV10_change_in_the_bonds_far_from_them_A": 0.02, "that_change_in_each_layer_from_the_top_A": [0.41, 0.43, 0.1, 0.03, 0.01, 0.01], "solution_energy_eV_per_Gd": {"r²SCAN+rVV10": -0.96, "r²SCAN": -0.943, "PBEsol": -0.889, "LDA": -0.95, "one-shot HSE06": -0.956, "methods_agree_on_the_sign": "yes"}, "change_from_the_undoped_film_in_the_top's_vacuum_over_the_bottom's_eV": {"r²SCAN+rVV10": -0.14, "r²SCAN": -0.14, "PBEsol": -0.17, "LDA": -0.17}, "the_film's_own_edges_eV": {"r²SCAN+rVV10": {"top": {"ionisation_energy": 6.92, "electron_affinity": 2.61}, "bottom": {"ionisation_energy": 7.08, "electron_affinity": 2.77}, "gap": 4.31}, "one-shot HSE06": {"top": {"ionisation_energy": 7.66, "electron_affinity": 2.1}, "bottom": {"ionisation_energy": 7.83, "electron_affinity": 2.26}, "gap": 5.57}}, "r²SCAN+rVV10_sites": [{"what": "Gd", "depth_under_the_top_layer_A": 0.07, "coordination": 6.6, "bond_A": 2.355, "bader_charge_e": 2.14}, {"what": "Gd", "depth_under_the_top_layer_A": 0.07, "distances_to_those_before_A": [3.53], "coordination": 6.6, "bond_A": 2.355, "bader_charge_e": 2.14}, {"what": "O vacancy", "depth_under_the_top_layer_A": 2.13, "distances_to_those_before_A": [4.06, 4.06]}]}, "in the second layer": {"search": "PET-MAD relaxed 805 starts, of which 167 left the phase, and r²SCAN+rVV10 relaxed 3. Of PET-MAD's starts, 9 came from the forms that like dopants or hosts take. The others ended +0.00 and +0.14 eV from this one.", "r²SCAN+rVV10_change_in_the_bonds_far_from_them_A": 0.04, "that_change_in_each_layer_from_the_top_A": [0.52, 0.33, 0.13, 0.06, 0.03, 0.02], "solution_energy_eV_per_Gd": {"r²SCAN+rVV10": -0.741, "r²SCAN": -0.75, "PBEsol": -0.747, "LDA": -0.791, "one-shot HSE06": -0.778, "methods_agree_on_the_sign": "yes"}, "change_from_the_undoped_film_in_the_top's_vacuum_over_the_bottom's_eV": {"r²SCAN+rVV10": -1.16, "r²SCAN": -1.16, "PBEsol": -1.08, "LDA": -1.07}, "the_film's_own_edges_eV": {"r²SCAN+rVV10": {"top": {"ionisation_energy": 5.96, "electron_affinity": 2.01}, "bottom": {"ionisation_energy": 7.14, "electron_affinity": 3.19}, "gap": 3.96}, "one-shot HSE06": {"top": {"ionisation_energy": 6.71, "electron_affinity": 1.54}, "bottom": {"ionisation_energy": 7.89, "electron_affinity": 2.72}, "gap": 5.17}}, "r²SCAN+rVV10_sites": [{"what": "Gd", "depth_under_the_top_layer_A": 2.96, "coordination": 7.6, "bond_A": 2.347, "bader_charge_e": 2.13}, {"what": "Gd", "depth_under_the_top_layer_A": 3.01, "distances_to_those_before_A": [3.61], "coordination": 7.7, "bond_A": 2.332, "bader_charge_e": 2.13}, {"what": "O vacancy", "depth_under_the_top_layer_A": 0.78, "distances_to_those_before_A": [4.03, 4.2]}]}, "in the middle": {"search": "PET-MAD relaxed 818 starts, of which 761 left the phase, and r²SCAN+rVV10 relaxed 3. Of PET-MAD's starts, 11 came from the forms that like dopants or hosts take. The others ended -0.49 (out of the phase) and +0.72 (out of the phase) eV from this one.", "r²SCAN+rVV10_change_in_the_bonds_far_from_them_A": 0.14, "that_change_in_each_layer_from_the_top_A": [0.37, 0.53, 0.37, 0.11, 0.03, 0.02], "solution_energy_eV_per_Gd": {"r²SCAN+rVV10": -0.23, "r²SCAN": -0.239, "PBEsol": -0.265, "LDA": -0.298, "one-shot HSE06": -0.258, "methods_agree_on_the_sign": "yes"}, "change_from_the_undoped_film_in_the_top's_vacuum_over_the_bottom's_eV": {"r²SCAN+rVV10": -0.48, "r²SCAN": -0.47, "PBEsol": -0.43, "LDA": -0.44}, "the_film's_own_edges_eV": {"r²SCAN+rVV10": {"top": {"ionisation_energy": 6.66, "electron_affinity": 2.57}, "bottom": {"ionisation_energy": 7.15, "electron_affinity": 3.07}, "gap": 4.08}, "one-shot HSE06": {"top": {"ionisation_energy": 7.4, "electron_affinity": 2.1}, "bottom": {"ionisation_energy": 7.89, "electron_affinity": 2.59}, "gap": 5.3}}, "r²SCAN+rVV10_sites": [{"what": "Gd", "depth_under_the_top_layer_A": 5.84, "coordination": 7.3, "bond_A": 2.333, "bader_charge_e": 2.12}, {"what": "Gd", "depth_under_the_top_layer_A": 5.84, "distances_to_those_before_A": [3.54], "coordination": 7.3, "bond_A": 2.332, "bader_charge_e": 2.12}, {"what": "O vacancy", "depth_under_the_top_layer_A": 3.59, "distances_to_those_before_A": [4.08, 4.08]}]}}, "r²SCAN+rVV10_structure_with_the_dopants_in_the_top_layer": {"cell_A": [[7.159, 0.0, 0.0], [3.58, 6.297, 0.0], [0.0, 0.0, 30.5]], "fractional_positions": {"O": "0.6102 0.2750 0.7705; 0.6449 0.7229 0.7671; 0.1275 0.7226 0.7670; 0.1034 0.2888 0.7560; 0.7892 0.9168 0.7124; 0.3112 0.8731 0.7063; 0.7272 0.4413 0.7034; 0.3279 0.4410 0.7033; 0.9545 0.5867 0.6660; 0.9493 0.0795 0.6586; 0.4667 0.0794 0.6586; 0.1172 0.2609 0.6190; 0.5793 0.3371 0.6183; 0.6123 0.7220 0.6166; 0.1615 0.7220 0.6166; 0.7731 0.9495 0.5773; 0.2763 0.9432 0.5694; 0.2917 0.3941 0.5633; 0.8097 0.3942 0.5633; 0.4451 0.6056 0.5266; 0.9339 0.6279 0.5250; 0.9642 0.0487 0.5167; 0.4829 0.0487 0.5167; 0.6098 0.2761 0.4770; 0.1104 0.2747 0.4769; 0.6380 0.7134 0.4693; 0.1442 0.7136 0.4693; 0.7796 0.9367 0.4303; 0.2770 0.9420 0.4297; 0.3089 0.3761 0.4201; 0.8108 0.3761 0.4201; 0.9480 0.6000 0.3810; 0.4483 0.5993 0.3809; 0.9760 0.0419 0.3731; 0.4781 0.0420 0.3731; 0.1154 0.2650 0.3326; 0.6147 0.2665 0.3323; 0.6454 0.7061 0.3243; 0.1447 0.7061 0.3243; 0.2851 0.9261 0.2865; 0.7846 0.9270 0.2862; 0.3127 0.3694 0.2784; 0.8135 0.3694 0.2784; 0.4517 0.5925 0.2358; 0.9511 0.5938 0.2357; 0.4779 0.0385 0.2295; 0.9804 0.0384 0.2295", "Zr": "0.4596 0.5757 0.7465; 0.9464 0.6015 0.7391; 0.7983 0.8991 0.6445; 0.2787 0.9381 0.6401; 0.6222 0.2513 0.5461; 0.1255 0.2444 0.5434; 0.9579 0.5799 0.4497; 0.4610 0.5737 0.4491; 0.2972 0.9019 0.3541; 0.7979 0.9005 0.3535; 0.6343 0.2266 0.2595; 0.1360 0.2231 0.2593", "Gd": "0.9480 0.0922 0.7383; 0.4552 0.0923 0.7383", "Hf": "0.8014 0.4100 0.6397; 0.2843 0.4099 0.6397; 0.6199 0.7492 0.5459; 0.1267 0.7491 0.5459; 0.4598 0.0788 0.4487; 0.9573 0.0788 0.4487; 0.2942 0.4069 0.3519; 0.7948 0.4069 0.3519; 0.6287 0.7392 0.2566; 0.1283 0.7391 0.2566"}}, "notes_on_the_results": {"doubts": ["The film with the dopants in the top layer is only metastable. Another, in which the bonds far from them change by 0.48 Å, lies 0.30 eV a cell lower in r²SCAN+rVV10. No barrier towards the lower film was calculated, so this one may only rest on a shoulder on the way there.", "The film with the dopants in the middle is only metastable. Another, in which the bonds far from them change by 0.42 Å, lies 0.49 eV a cell lower in r²SCAN+rVV10. No barrier towards the lower film was calculated, so this one may only rest on a shoulder on the way there.", "With the dopants in the middle, the bonds of a face's layer change by 0.37 Å, though the film passes our mark, so the values that count from it include that rearrangement.", "The undoped film may have such a lower form too, whether or not its own record has found one, so this doesn't show that the dopants cause it."]}, "run_times": ["a crystal's r²SCAN+rVV10 relaxation in VASP, with steps from PET-MAD, 2 runs (12 atoms): 246 to 473 s each on 16 vCPUs (AMD EPYC).", "a search of the faces with the learned potential PET-MAD, 2 runs (72 atoms): 333 to 535 s each on 16 vCPUs (AMD EPYC).", "a film's r²SCAN+rVV10 relaxation in VASP, with steps from PET-MAD, 15 runs (71 to 72 atoms): 589 to 3,741 s each on 16 vCPUs (AMD EPYC, Intel Xeon).", "a search of the dopants' sites with the learned potential PET-MAD, 12 runs (71 atoms): 415 to 1,056 s each on 32 vCPUs (AMD EPYC, Intel Xeon).", "a search of the dopants' sites with the learned potential PET-MAD, 6 runs (71 atoms): 90 to 144 s each on 8 vCPUs (Intel Xeon).", "a film's single points in VASP, in r²SCAN+rVV10, r²SCAN, PBEsol and the LDA, with Bader's charges by critic2, 4 runs (71 to 72 atoms): 1,402 to 1,568 s each on 16 vCPUs (AMD EPYC, Intel Xeon).", "a film's one-shot HSE06 single point in VASP, after one in r²SCAN+rVV10, 4 runs (71 to 72 atoms): 981 to 1,492 s each on 32 vCPUs (AMD EPYC, Intel Xeon).", "a crystal's single points in VASP, in r²SCAN+rVV10, r²SCAN, PBEsol and the LDA, with Bader's charges by critic2 (12 atoms): 261 s on 8 vCPUs (AMD EPYC).", "a crystal's one-shot HSE06 single point in VASP, after one in r²SCAN+rVV10, 2 runs (12 atoms): 135 to 313 s each on 8 vCPUs (AMD EPYC).", "a crystal's r²SCAN+rVV10 relaxation in VASP, with steps from PET-MAD (40 atoms): 1,020 s on 32 vCPUs (Intel Xeon).", "a crystal's single points in VASP, in r²SCAN+rVV10, r²SCAN, PBEsol and the LDA, with Bader's charges by critic2 (40 atoms): 700 s on 32 vCPUs (AMD EPYC).", "a crystal's one-shot HSE06 single point in VASP, after one in r²SCAN+rVV10 (40 atoms): 790 s on 16 vCPUs (AMD EPYC).", "a crystal's single points in VASP, in r²SCAN+rVV10, r²SCAN, PBEsol and the LDA, with Bader's charges by critic2 (12 atoms): 176 s on 16 vCPUs (AMD EPYC)."]}